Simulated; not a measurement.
{"formula": "NaBaVO4", "space_group": "Cmcm", "property": "effective masses", "method": {"name": "r²SCAN without spin–orbit coupling or phonons, as the bare bands' conductivity masses, averaged over each edge's carriers at 300 K", "program": "The DFT code and BoltzTraP2 26.3.1", "known_error": "In our tests against HSE06 with spin–orbit coupling, r²SCAN's mean masses were 8% off for the electrons of 12 semiconductors and 13% off for the holes of nine, which were mostly too light."}, "notes": ["A carrier's mass is the harmonic mean over directions.", "The distance to the next band is the least at one k-point, among the states within 0.1 eV of the edge.", "The remaining notes are on the crystal's structure and ground state.", "In a chromate or an alkali metal's vanadate, the gap in r²SCAN can be too wide, as four were by 15 to 23% in our tests."], "values": {"electron_mass_mₑ": 2.0, "electron_masses_by_direction_mₑ": {"along a": 1.4, "along c": 2.6, "along b": 2.9}, "electron_density_of_states_mass_mₑ": 1.9, "effective_density_of_conduction_states_at_300_K_per_cm3": 6.6e+19, "conduction_bottom_at": "Γ", "distance_to_the_next_conduction_band_eV": 0.13, "hole_mass_mₑ": 2.5, "hole_masses_by_direction_mₑ": {"along a": 1.7, "along b": 2.9, "along c": 4.0}, "hole_density_of_states_mass_mₑ": 2.6, "effective_density_of_valence_states_at_300_K_per_cm3": 1e+20, "valence_top_at": "Γ", "distance_to_the_next_valence_band_eV": 0.13}, "structure": {"cell": {"a": 6.365, "b": 9.853, "c": 7.632}, "sites": [["Na", "4c", 0, 0.3327, 0.25], ["Ba", "4a", 0, 0, 0], ["V", "4c", 0, 0.6377, 0.25], ["O", "8f", 0, 0.2666, 0.5648], ["O", "8g", 0.2174, 0.5318, 0.25]], "relaxed_in": "r²SCAN", "starting_structure": "a calculated one from the Open Quantum Materials Database"}, "ground_state": {"method": "r²SCAN", "program": "dft", "energy_above_hull_meV_per_atom": 80, "magnetic_order": "none"}, "run_times": {"this_property": ["r²SCAN single point with band energies (14 atoms, 48 k-points, bands at 52 k-points): 30 s on 4 vCPUs (Intel Xeon).", "r²SCAN single point with band energies, 4 runs (14 atoms, 48 k-points): from 11 s (bands at 99 k-points) to 27 s (bands at 320 k-points) on 16 vCPUs (Intel Xeon), summing to 74 s.", "BoltzTraP2, band interpolation and Boltzmann transport (14 atoms, 8 bands, 308 irreducible k-points): 5 s on 4 vCPUs (AMD EPYC).", "Together these used 22 vCPU-minutes."]}}